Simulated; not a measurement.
{"formula": "CuBe2GaS4", "space_group": "I-42m", "property": "piezoelectric response", "method": {"name": "r²SCAN, from the Berry phases and stresses of strained cells, the Born charges and the vibrations at Γ, at 0 K", "program": "dft", "known_error": "In our tests of r²SCAN on three crystals like wurtzite, d₃₃ was 2 to 20% from the measured one, and a soft crystal's coefficients, or those whose electrons' and atoms' parts largely cancel, can be much further off."}, "notes": ["The coefficients are the independent ones of one domain, in Voigt's notation, with x along a and y in the plane of a and b. e is for a held strain, and d for a free crystal.", "The remaining notes are on the crystal's structure and ground state.", "r²SCAN puts Cu's and Ag's filled d levels too high, so such a compound's gap is typically 0.6 to 1.1 eV too narrow, and can close."], "caution": "Some of these results are doubtful; see the notes after them.", "values": {"largest_longitudinal_e_C_per_m2": 0.12, "largest_longitudinal_d_pC_per_N": 0.9, "largest_shear_d_pC_per_N": 2.0, "size_of_hydrostatic_d_pC_per_N": 0.0, "largest_longitudinal_g_mV_m_per_N": 12.0, "largest_thickness_coupling_k2_percent": 0.1, "largest_shear_thickness_coupling_k2_percent": 0.4, "largest_clamped_film_e31f_C_per_m2": 0.14, "largest_harvesting_figure_GPa": 0.3, "e_C_per_m2": {"e14": -0.14, "e36": -0.04}, "d_pC_per_N": {"d14": -2.0, "d36": -0.7}, "elastic_constants_GPa": {"C11": 138, "C12": 66.9, "C13": 70.4, "C33": 143, "C44": 68.5, "C66": 66.0}}, "structure": {"cell": {"a": 5.076, "c": 10.202}, "sites": [["Cu", "2a", 0, 0, 0], ["Be", "4d", 0, 0.5, 0.25], ["Ga", "2b", 0, 0, 0.5], ["S", "8i", 0.2495, 0.2495, 0.1363]], "relaxed_in": "r²SCAN", "starting_structure": "a calculated one, made by putting other elements into a structure from the Materials Project or the Crystallography Open Database and relaxing it with the learned potential PET-OMat"}, "ground_state": {"method": "r²SCAN", "program": "dft", "energy_above_hull_meV_per_atom": 27, "magnetic_order": "none"}, "notes_on_the_results": {"notes": ["The longitudinal e is largest in size along (x, y, z) = (0.58, 0.58, 0.58), at −0.12 C/m². Of that, −0.75 comes from the electrons with the atoms held, and +0.63 from the atoms' shifts.", "A plate's most nearly longitudinal thickness vibration has a coupling k² of up to 0.1%, with the plate's normal along (x, y, z) = (0.59, 0.59, 0.55). Along it, the static permittivity with the cell held is 8.4, and the stiffness against stretching is 183 GPa. A shear thickness vibration's k² is up to 0.4%, with the normal along the lattice's [110]. Its motion is along (x, y, z) = (0.00, 0.00, 1.00), with an e of 0.14 C/m² in size and a stiffness at zero field of 68.5 GPa. The static permittivity along that normal is 8.3.", "In a film that its substrate holds in the plane, the transverse coefficient e₃₁,f, which is the charge on its faces for a stretch in the plane, is up to 0.14 C/m² in size, with the film's normal along a. With that normal, e₃₁,f is −0.14 C/m² for a stretch along (x, y, z) = (0.00, 0.71, 0.71), against +0.14 for one across that. Of the −0.14, −0.65 comes from the electrons with the atoms held, and +0.51 from the atoms' shifts. The harvesting figure e₃₁,f²/ε is up to 0.3 GPa, with the normal along a, where the film's relative permittivity is 8.3.", "In size, the largest longitudinal d is 0.9 pC/N, along (x, y, z) = (0.58, 0.58, 0.58). The largest voltage coefficient g of a plate with electrodes on its faces, which is d over the free crystal's permittivity, both along its normal, is 12.0 mV m/N, along (x, y, z) = (0.58, 0.58, 0.57). The largest shear coefficient of any cut is 2.0 pC/N in size, with the field along a, and the shear in the plane normal to the field. The crystal isn't polar, so an equal pressure on all sides gives no polarisation.", "The electrons' and the atoms' parts largely cancel, so e and the figures that follow from it are rough."]}, "run_times": {"this_property": ["r²SCAN DFPT Γ-point phonons, permittivity and Born charges with their ground state (8 atoms, 128 k-points, 128-point k-mesh for the density and further k-points of its own for the field's response): 17 s on 16 vCPUs (AMD EPYC).", "r²SCAN single point with Berry-phase polarisation, 5 runs (8 atoms, 5×5×5 k-mesh): 12 to 18 s each on 4 vCPUs (AMD EPYC), summing to 77 s.", "Together these used 9.7 vCPU-minutes."]}}